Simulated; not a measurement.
{"material": "amorphous SiO₂/largely crystalline HfO₂ with an oxide layer of 50% B and 50% Ce", "family": "dipole layers between amorphous silica and largely crystalline hafnia", "design": {"dopant": "B", "codopant": "Ce", "share": 50}, "added_cations_1e14_per_cm2": {"B": 3.63, "Ce": 3.63}, "method": "Learned potentials made this structure. NEP89 quenched the two films, and PET-MAD relaxed them, and then, with every mass set to 25 u, melted the middle of the stack at 5000 K, held it at 3200 K for 4.5 ps, cooled it to 1400 K in 9 ps and then to 100 K, and relaxed it. r²SCAN at 500 eV (PAW, Γ point, dipole correction) then relaxed it for up to 12 steps, towards 0.12 eV/Å. Atoms tagged 0 stayed where the potentials put them, and those tagged 2 moved as one body. The undoped stacks' and crystalline oxides' values were calculated beforehand in the DFT code, with the same PAW files. A threshold shift is the vacuum step of a blank, which is the same stack with a layer of HfO₂, less this stack's.", "check_against_measurements": "This method missed its check: for six elements, differences between mean shifts were 0.32 V off, where 0.25 was allowed and predicting no change gives 0.44. That supports a large change's direction, and not its size. The other quantities are unchecked. No measured shift was compared for B. No measured shift was compared for Ce.", "limits": "There is no silicon channel, gate metal or fixed charge, and the layer was put at the interface by hand. The potentials have no explicit long-range electrostatics. PET-MAD's energies favour large dipoles more than r²SCAN's do, so it probably exaggerates differences between layers. The slab's free faces can set its gap. The melt's height is fixed by an assumed volume for each oxide, which the added thickness mostly repeats.", "note": "This is one small glass. Its step scatters from glass to glass by 0.6 to 1.2 V, depending on the layer, so only the mean of many is a prediction. A state's shares are as the DFT code divides it among the atoms, and another division would give other shares.", "zero_of_the_shifts": "The blank only adds HfO₂ to HfO₂, which should shift nothing, yet its vacuum step lies 0.26 ± 0.05 V from that of the stack with no layer, for an unknown cause. So the zero of these shifts is unsure by about that much, and those from the blank were mostly more negative than the measured ones.", "threshold_shift_of_all_cells_V": {"mean": -0.518, "standard_error": 0.064, "cells": 124, "mean_from_the_stack_with_no_layer": -0.257}, "r2SCAN": {"vacuum_step_hafnia_less_silica_eV": -0.439, "slab_gap_eV": 0.959, "highest_filled_state_shares": {"O": 0.95, "Si": 0.0, "Hf": 0.05, "B": 0.0, "Ce": 0.0}, "lowest_empty_state_shares": {"O": 0.05, "Si": 0.0, "Hf": 0.0, "B": 0.0, "Ce": 0.95}, "threshold_shift_V": -0.328, "largest_force_left_eV_per_angstrom": 0.063, "dopants": {"B": {"effective_coordination_number": 2.99, "oxygen_bond_angstrom": 1.373, "share_of_its_oxygens_on_Si": 0.17, "share_of_its_oxygens_on_Hf": 0.58}, "Ce": {"effective_coordination_number": 5.46, "oxygen_bond_angstrom": 2.252, "share_of_its_oxygens_on_Si": 0.29, "share_of_its_oxygens_on_Hf": 0.62}}, "Si_O_Si_bridges": 44, "oxygens_on_one_Si": 9, "O_O_bonds": 0}, "structure_from_the_learned_potentials": {"cell_angstrom": [10.5, 10.5, 29.0], "elements": "O Si Si O O Si Si O O Si O O O O O O Si Si O O O O O Si O O O O O Si O O Si Si Si O O O O O Si O Si O O Si O Si O O O O O O Si Si Si O Si O Si O O O O O Si Si Si O O O O O Hf O O O O O Hf O Hf O Hf O O O O Hf O O O O O Hf O Hf Hf O Hf O O Hf Hf O O O O Hf O O Hf O O Hf Hf O Hf Hf O Hf Hf O O O Hf O O O O Hf O Hf O O Hf Hf O O O O O O B O O B O O O O O O Ce O Ce O Ce O Ce B O B O O", "tags": "1000100101101101111100110000111110100111001011001001100111001011001001112222122121212212112222211222212112121122122112121111112121122112221111111111111111111111111111", "positions_angstrom": [[1.593, 3.067, 10.917], [0.858, 0.258, 6.532], [0.683, 7.931, 6.184], [0.767, 7.976, 7.814], [8.433, 2.9, 10.882], [5.648, 7.048, 6.439], [1.409, 3.101, 6.597], [4.429, 6.11, 12.201], [6.904, 7.275, 5.386], [2.888, 8.757, 11.278], [2.359, 4.729, 12.861], [8.52, 2.298, 8.06], [3.544, 2.261, 12.412], [5.359, 0.407, 11.514], [2.857, 6.079, 7.904], [2.892, 10.216, 11.978], [3.528, 3.957, 17.257], [3.838, 0.976, 11.456], [8.032, 10.152, 11.378], [2.106, 8.717, 9.894], [10.346, 3.455, 6.339], [1.143, 9.414, 5.65], [2.3, 7.61, 12.359], [9.484, 9.329, 11.318], [4.306, 6.373, 5.783], [8.108, 4.556, 6.838], [7.948, 8.412, 7.471], [8.141, 2.042, 5.586], [9.656, 3.941, 15.705], [7.704, 2.638, 9.449], [8.981, 3.484, 13.454], [2.392, 5.901, 10.488], [5.208, 6.953, 10.996], [8.178, 8.204, 5.85], [6.669, 0.064, 10.597], [1.36, 10.481, 8.055], [1.685, 6.778, 5.656], [3.317, 1.398, 9.945], [6.389, 9.387, 9.485], [6.581, 4.205, 12.531], [8.206, 0.493, 6.14], [6.148, 6.028, 7.587], [8.118, 3.926, 12.134], [6.993, 0.261, 7.235], [6.717, 1.464, 17.848], [2.774, 6.046, 12.054], [1.627, 2.932, 8.184], [8.802, 3.104, 6.663], [10.198, 9.7, 9.866], [5.395, 8.51, 7.168], [6.852, 3.969, 9.089], [8.79, 5.324, 11.638], [4.822, 6.21, 9.641], [9.749, 0.4, 6.654], [2.838, 5.842, 6.31], [2.488, 2.767, 9.569], [8.262, 6.526, 10.729], [6.766, 6.978, 11.248], [6.639, 9.308, 7.903], [1.596, 1.596, 5.964], [2.13, 3.123, 12.48], [2.412, 4.269, 6.024], [4.443, 8.369, 11.05], [6.762, 1.387, 9.7], [9.667, 7.594, 5.661], [8.064, 9.692, 5.145], [3.42, 5.506, 9.288], [0.899, 9.18, 8.905], [7.376, 5.182, 8.155], [8.271, 6.11, 9.151], [10.399, 9.467, 12.633], [3.624, 3.914, 9.354], [4.556, 6.486, 22.043], [4.226, 8.235, 23.854], [3.078, 9.986, 23.428], [7.035, 4.736, 23.808], [8.293, 7.97, 19.536], [9.479, 8.238, 23.851], [7.078, 9.989, 21.849], [6.839, 1.235, 15.238], [0.414, 1.236, 22.322], [7.347, 4.026, 15.092], [5.671, 4.735, 22.33], [0.925, 8.24, 20.085], [3.081, 2.985, 23.426], [1.783, 4.741, 23.804], [3.641, 9.058, 15.982], [7.084, 6.48, 21.847], [6.974, 6.775, 14.983], [7.109, 9.7, 19.762], [4.554, 2.986, 22.035], [4.552, 9.988, 22.044], [9.805, 6.489, 22.038], [1.782, 1.236, 23.794], [9.478, 4.741, 23.855], [1.963, 10.115, 19.741], [6.018, 9.671, 18.002], [8.334, 6.486, 23.431], [5.669, 1.238, 22.333], [9.476, 1.232, 23.85], [8.332, 2.987, 23.436], [4.874, 3.084, 18.071], [1.828, 2.99, 21.842], [9.816, 1.252, 18.593], [1.764, 6.344, 19.602], [7.084, 2.986, 21.85], [0.642, 1.274, 20.196], [9.804, 2.99, 22.046], [8.6, 10.129, 18.422], [7.626, 0.073, 16.558], [9.798, 9.986, 22.033], [7.037, 8.236, 23.8], [6.957, 3.082, 19.512], [1.828, 9.983, 21.841], [1.833, 6.485, 21.842], [4.681, 0.964, 18.471], [6.874, 6.415, 19.644], [4.223, 1.24, 23.854], [6.255, 2.788, 16.349], [3.08, 6.485, 23.429], [0.794, 4.665, 20.294], [1.784, 3.059, 19.564], [9.334, 4.785, 17.707], [3.088, 1.465, 19.679], [2.504, 5.038, 16.388], [3.084, 7.212, 18.486], [0.419, 4.74, 22.327], [0.127, 3.12, 18.174], [1.785, 8.238, 23.798], [5.9, 6.743, 17.94], [7.581, 3.706, 17.606], [8.332, 9.985, 23.43], [7.035, 1.24, 23.809], [4.541, 8.171, 17.646], [0.725, 10.205, 18.208], [4.225, 4.732, 23.849], [0.418, 8.239, 22.323], [5.667, 8.237, 22.33], [0.276, 6.243, 18.235], [3.995, 6.406, 15.098], [5.872, 4.71, 20.235], [5.9, 1.128, 20.176], [5.823, 8.222, 20.249], [3.652, 9.692, 18.802], [7.758, 7.26, 15.979], [9.458, 1.162, 16.514], [8.357, 5.002, 19.46], [3.406, 10.421, 15.935], [8.498, 1.905, 19.852], [1.671, 6.846, 15.066], [10.469, 8.866, 15.914], [4.29, 0.815, 16.47], [9.197, 7.758, 11.047], [2.464, 2.655, 17.22], [5.634, 5.327, 14.235], [8.597, 6.484, 16.78], [1.253, 8.847, 14.425], [4.646, 3.938, 15.856], [0.877, 2.266, 15.767], [7.848, 8.611, 16.201], [9.89, 8.255, 17.936], [2.712, 6.087, 15.525], [1.244, 2.564, 13.683], [8.674, 3.828, 14.747], [2.199, 0.321, 15.347], [2.939, 4.554, 18.806]]}, "structure_after_r2SCAN": {"cell_angstrom": [10.5, 10.5, 29.0], "elements": "O Si Si O O Si Si O O Si O O O O O O Si Si O O O O O Si O O O O O Si O O Si Si Si O O O O O Si O Si O O Si O Si O O O O O O Si Si Si O Si O Si O O O O O Si Si Si O O O O O Hf O O O O O Hf O Hf O Hf O O O O Hf O O O O O Hf O Hf Hf O Hf O O Hf Hf O O O O Hf O O Hf O O Hf Hf O Hf Hf O Hf Hf O O O Hf O O O O Hf O Hf O O Hf Hf O O O O O O B O O B O O O O O O Ce O Ce O Ce O Ce B O B O O", "tags": "1000100101101101111100110000111110100111001011001001100111001011001001112222122121212212112222211222212112121122122112121111112121122112221111111111111111111111111111", "positions_angstrom": [[1.601, 3.035, 10.858], [0.858, 0.258, 6.532], [0.683, 7.931, 6.184], [0.767, 7.976, 7.814], [8.499, 2.876, 10.766], [5.648, 7.048, 6.439], [1.409, 3.101, 6.597], [4.388, 6.099, 12.222], [6.904, 7.275, 5.386], [2.857, 8.74, 11.288], [2.435, 4.625, 12.818], [8.52, 2.298, 8.06], [3.536, 2.228, 12.408], [5.353, 0.386, 11.522], [2.857, 6.079, 7.904], [2.864, 10.212, 11.939], [3.153, 3.257, 16.973], [3.835, 0.944, 11.436], [8.014, 10.138, 11.35], [2.086, 8.694, 9.899], [10.346, 3.455, 6.339], [1.143, 9.414, 5.65], [2.245, 7.551, 12.32], [9.448, 9.303, 11.273], [4.306, 6.373, 5.783], [8.108, 4.556, 6.838], [7.948, 8.412, 7.471], [8.141, 2.042, 5.586], [9.216, 3.32, 15.564], [7.679, 2.619, 9.406], [8.768, 3.264, 13.291], [2.368, 5.836, 10.47], [5.188, 6.941, 11.028], [8.178, 8.204, 5.85], [6.649, 0.061, 10.587], [1.36, 10.481, 8.055], [1.685, 6.778, 5.656], [3.353, 1.384, 9.918], [6.369, 9.386, 9.478], [6.44, 4.059, 12.246], [8.206, 0.493, 6.14], [6.148, 6.028, 7.587], [8.018, 3.853, 11.984], [6.993, 0.261, 7.235], [6.307, 0.71, 17.486], [2.744, 5.992, 12.028], [1.627, 2.932, 8.184], [8.802, 3.104, 6.663], [10.171, 9.682, 9.836], [5.395, 8.51, 7.168], [6.852, 3.969, 9.089], [8.707, 5.289, 11.652], [4.808, 6.198, 9.667], [9.749, 0.4, 6.654], [2.838, 5.842, 6.31], [2.523, 2.747, 9.533], [8.226, 6.508, 10.733], [6.746, 6.999, 11.234], [6.639, 9.308, 7.903], [1.596, 1.596, 5.964], [2.087, 3.042, 12.423], [2.412, 4.269, 6.024], [4.411, 8.347, 11.081], [6.72, 1.39, 9.695], [9.667, 7.594, 5.661], [8.064, 9.692, 5.145], [3.424, 5.485, 9.277], [0.899, 9.18, 8.905], [7.376, 5.182, 8.155], [8.264, 6.103, 9.154], [10.345, 9.417, 12.591], [3.658, 3.895, 9.317], [4.119, 5.729, 21.683], [3.789, 7.478, 23.494], [2.64, 9.229, 23.068], [6.598, 3.979, 23.448], [7.842, 7.232, 19.224], [9.042, 7.482, 23.492], [6.64, 9.232, 21.489], [6.475, 0.52, 14.883], [-0.023, 0.479, 21.962], [6.929, 3.302, 14.786], [5.233, 3.978, 21.97], [0.535, 7.487, 19.712], [2.643, 2.229, 23.066], [1.346, 3.984, 23.444], [3.133, 8.584, 15.51], [6.646, 5.723, 21.487], [6.7, 6.026, 14.692], [6.629, 8.945, 19.39], [4.116, 2.229, 21.675], [4.115, 9.232, 21.684], [9.368, 5.733, 21.679], [1.344, 0.479, 23.434], [9.041, 3.984, 23.495], [1.565, 9.366, 19.373], [5.56, 8.916, 17.595], [7.896, 5.729, 23.072], [5.232, 0.481, 21.973], [9.039, 0.475, 23.49], [7.895, 2.23, 23.077], [4.469, 2.34, 17.745], [1.391, 2.233, 21.482], [9.403, 0.512, 18.249], [1.394, 5.594, 19.261], [6.647, 2.23, 21.49], [0.234, 0.534, 19.837], [9.367, 2.233, 21.686], [8.166, 9.401, 18.095], [7.246, -0.651, 16.209], [9.361, 9.229, 21.673], [6.6, 7.479, 23.44], [6.512, 2.326, 19.193], [1.391, 9.226, 21.481], [1.396, 5.729, 21.482], [4.254, 0.19, 18.099], [6.407, 5.672, 19.319], [3.786, 0.484, 23.494], [5.838, 2.034, 16.024], [2.643, 5.728, 23.07], [0.365, 3.919, 19.921], [1.389, 2.306, 19.267], [8.933, 4.049, 17.556], [2.684, 0.696, 19.327], [2.134, 4.352, 16.089], [2.674, 6.464, 18.074], [-0.018, 3.983, 21.967], [-0.254, 2.373, 17.842], [1.348, 7.481, 23.439], [5.511, 6.047, 17.594], [7.154, 2.973, 17.307], [7.895, 9.228, 23.07], [6.597, 0.483, 23.449], [4.094, 7.354, 17.109], [0.288, 9.454, 17.883], [3.788, 3.975, 23.489], [-0.019, 7.483, 21.964], [5.229, 7.48, 21.97], [-0.103, 5.506, 17.914], [3.778, 5.968, 15.41], [5.405, 3.969, 19.87], [5.46, 0.355, 19.799], [5.367, 7.473, 19.899], [3.162, 8.96, 18.27], [7.403, 6.523, 15.757], [9.075, 0.462, 16.172], [7.909, 4.242, 19.236], [3.004, 9.954, 15.543], [8.081, 1.174, 19.489], [1.513, 6.283, 14.796], [10.03, 8.064, 15.673], [3.956, 0.275, 16.052], [9.19, 7.722, 11.032], [2.067, 1.977, 16.9], [5.266, 4.698, 14.056], [8.169, 5.747, 16.602], [0.947, 8.336, 14.338], [4.255, 3.283, 15.56], [0.468, 1.756, 15.465], [7.444, 7.874, 15.916], [9.466, 7.519, 17.707], [2.437, 5.524, 15.443], [1.105, 2.454, 13.516], [8.288, 3.31, 14.562], [1.774, -0.079, 15.049], [2.564, 3.822, 18.52]]}, "run_times": ["melt and quench of 2 cells with the learned potential PET-MAD, 64 runs (166 atoms): 3,548 to 6,232 s each on 4 vCPUs (AMD EPYC, Intel Xeon).", "r²SCAN relaxation, 127 runs (166 atoms): 503 to 9,206 s each on 16 vCPUs (AMD EPYC, Intel Xeon).", "HSE06 single point, 4 runs (166 atoms): 653 to 1,732 s each on 16 vCPUs (AMD EPYC, Intel Xeon)."]}